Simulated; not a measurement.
{"formula": "SrNiIrSn2", "space_group": "P4/nmm", "property": "relaxed structure and formation energy", "method": {"name": "r²SCAN", "program": "dft", "known_error": "On alloys and other crystals with few anions or none in our tests, it missed measured formation enthalpies by 0.05 eV per atom and volumes by 1.5% on average. Its competing phases and elements may have used any of our builds. Put on one zero, their energies agreed within 0.13 meV per atom in nine of ten, but about one magnetic run in fifty ended in another state."}, "notes": ["A learned potential took the relaxation's first steps, and DFT finished it. No distortion of lower symmetry was looked for, except any that an order of spins or orbitals brings, so the crystal may be unstable against one.", "The values with spin–orbit coupling rest on a further run, with no atom moved. All the others leave it out.", "The hull is built from a list of measured and predicted phases of these elements, in the same method. Most of those were relaxed by a learned potential and then loosely by DFT, which in a few left the potential's cell as it was.", "In our tests the cohesive energies of 22 transition metals missed by 0.4 eV per atom on average, and a compound carries its elements' errors in proportion.", "The states at the Fermi level are averaged over about 0.1 eV.", "A label such as Sn1 counts that element's sites, in the structure's order.", "Our list of phases has no other structure of this formula, so none was compared.", "r²SCAN puts grey tin, the reference for Sn, about 0.1 eV per atom too far below white tin, the metal (against the real difference in Mehl et al., arXiv:2010.07168). So a metal's formation energy can be about 0.1 eV too high for each Sn atom, as our fit to measured intermetallics also finds, with a wide scatter. That changes its energy above the hull only where elemental Sn is a competing phase."], "values": {"formation_energy_eV_per_atom": -0.463, "energy_above_hull_meV_per_atom": 22, "cohesive_energy_eV_per_atom": 4.48, "band_gap_eV": 0.0, "states_at_fermi_level_per_eV_per_atom": 0.58, "unenhanced_sommerfeld_coefficient_mJ_per_K2_per_mol_of_atoms": 1.37, "density_g_per_cm3": 8.8, "volume_Å3_per_atom": 21.73, "magnetic_order": "none", "formation_energy_with_spin_orbit_eV_per_atom": -0.454, "band_gap_with_spin_orbit_eV": 0.0, "states_at_fermi_level_with_spin_orbit_per_eV_per_atom": 0.59, "dimensions_of_bonding": 3, "is_polar": false, "nearest_neighbours_Å": {"Ni–Sn": 2.56, "Ir–Sn": 2.65, "Sr–Ni": 3.38}, "neighbours": {"Sr": "4 Ni at 3.38 Å, 4 Ir at 3.49 Å and 9 Sn (4 at 3.51, 4 at 3.53 and 1 at 3.62 Å)", "Ni": "4 Sn at 2.56 Å, 4 Ni at 3.24 Å and 4 Sr at 3.38 Å", "Ir": "5 Sn (1 at 2.65 and 4 at 2.68 Å) and 4 Sr at 3.49 Å", "Sn1": "4 Ir at 2.68 Å, 4 Sn at 3.24 Å and 4 Sr at 3.53 Å [distorted cuboctahedron]", "Sn2": "4 Ni at 2.56 Å, 1 Ir at 2.65 Å and 5 Sr (4 at 3.51 and 1 at 3.62 Å)"}, "lowest_mixture_of_other_formulas": [{"formula": "SrIrSn2", "space_group": "Cmcm", "share_of_atoms": 0.8, "formation_energy_eV_per_atom": -0.606, "structure_is_by_analogy": true}, {"formula": "Ni", "share_of_atoms": 0.2}], "energy_above_that_mixture_meV_per_atom": 22}, "structure": {"origin_choice": 2, "cell": {"a": 4.587, "c": 10.326}, "sites": [["Sr", "2c", 0.25, 0.25, 0.2406], ["Ni", "2a", 0.75, 0.25, 0], ["Ir", "2c", 0.25, 0.25, 0.6341], ["Sn", "2b", 0.75, 0.25, 0.5], ["Sn", "2c", 0.25, 0.25, 0.8905]], "relaxed_in": "r²SCAN", "before_relaxation": {"source": "a calculated one from the Open Quantum Materials Database", "space_group": "P4/nmm", "origin_choice": 2, "cell": {"a": 4.625, "c": 10.399}, "sites": [["Sr", "2c", 0.25, 0.25, 0.2402], ["Ni", "2a", 0.75, 0.25, 0], ["Ir", "2c", 0.25, 0.25, 0.6346], ["Sn", "2b", 0.75, 0.25, 0.5], ["Sn", "2c", 0.25, 0.25, 0.8904]]}}, "notes_on_the_results": {"notes": ["The formation energy is relative to fcc Sr (ferromagnetic in r²SCAN, unlike the real metal; the moments lower that metal by about 8 meV per Sr atom), ferromagnetic fcc Ni, fcc Ir and grey Sn.", "No lower state came from starting with parallel or opposed spins."]}, "run_times": {"relaxation_and_ground_state": ["The learned potential PET-OMat, first guess at the structure, which DFT may not use (10 atoms): 9 s on 4 vCPUs (AMD EPYC).", "r²SCAN single point, 8 runs: from 12 s (10 atoms, 144 k-points, light settings) to 43 s (20 atoms, 72 k-points, spin-polarised, light settings) on 4 vCPUs (AMD EPYC), summing to 3.0 min.", "r²SCAN single point, 2 runs (20 atoms, 72 k-points, spin-polarised, light settings): 22 to 26 s each on 16 vCPUs (AMD EPYC).", "r²SCAN relaxation, 2 runs (10 atoms, 5 steps): 11 s (192 k-points) and 14 s (384 k-points) on 16 vCPUs (AMD EPYC).", "r²SCAN single point with band energies (10 atoms, 196 k-points, bands at 121 k-points): 16 s on 16 vCPUs (AMD EPYC).", "r²SCAN single point with density of states (10 atoms, 147 k-points, 1,176-point k-mesh for the density of states): 11 s on 16 vCPUs (AMD EPYC).", "r²SCAN+SOC single point with density of states (10 atoms, 147 k-points, 1,176-point k-mesh for the density of states): 35 s on 16 vCPUs (AMD EPYC).", "Together these used 49 vCPU-minutes."]}}